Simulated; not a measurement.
{"formula": "Li4CoF6", "space_group": "Cmcm", "property": "orbital make-up of the electronic states", "method": {"name": "r²SCAN+U (U = 2.3 eV on Co), with Löwdin's projections of the states", "program": "our DFT code", "known_error": "In our tests on eleven compounds of Cr to Ni, VASP's U, which acts on other orbitals than our DFT code's, gave the d states 1 to 9 points more of the valence edge, in one made the lowest empty state another band's, and moved the d states' centre up by up to 0.4 eV and the anion's p down by up to 0.6 in the five where those were compared, while another choice of orbitals often changes a share by 10 to 60% of itself."}, "notes": ["Our DFT code projects the states on free atoms' orbitals, made orthogonal by Löwdin's method, and our own script averages over energy, so counts and shares are approximate.", "A shell's centre is the mean energy of the middle 80% of its filled states, over all its element's atoms, and its marks are the means around their 10% and 90% points. Its count includes its share of the bonds, so a formally empty shell has one too.", "What a shell has below the lowest energy that is counted, as in the 2s bands of N, O and F, is left out, so its count can be short.", "Energies are from the valence-band top, and states are counted down to −12 eV. A shell may have gaps between its marks, so its centre is a mean and needn't be a level. Weight in a distant band can pull a mark far out, and the centre too.", "The U lowers the filled states of the shell that it acts on and raises the empty ones, so these figures depend on its size.", "The shares of the highest filled and the lowest empty state are means over any states that are degenerate with them. Those within 0.3 eV can differ, since a flatter band nearby can outweigh that state.", "The rest of the states lies in shells that aren't named, such as most elements' outer s, or in no orbital, as between the atoms. Most metals' empty p shells aren't projected on, so their neighbours' counts and shares take in part of that weight.", "The remaining notes are on the crystal's structure and ground state.", "In our tests on five chlorides and bromides, the gap in r²SCAN with a U was up to 1.5 eV too narrow. We have tested no fluoride, whose gap may be several eV too narrow.", "r²SCAN+U can choose the wrong magnetic order, or give one to a crystal that really has none."], "caution": "The crystal's structure or ground state is in some doubt; see the notes after the results.", "structure": {"cell": {"a": 2.82, "b": 9.385, "c": 14.564}, "sites": [["Li", "8f", 0, 0.104, 0.124], ["Li", "8f", 0, 0.3633, 0.041], ["Co", "4c", 0, 0.8547, 0.25], ["F", "4a", 0, 0, 0], ["F", "4c", 0, 0.1986, 0.25], ["F", "8f", 0, 0.2731, 0.5818], ["F", "8f", 0, 0.4546, 0.1642]], "relaxed_in": "r²SCAN+U (U = 2.3 eV on Co)", "starting_structure": "a calculated one from the Alexandria database"}, "values": {"filled_shells": {"Co 3d": {"electrons_per_atom": 7.1, "centre_eV": -2.27, "lower_mark_eV": -5.3, "upper_mark_eV": -0.1}, "F 2p": {"electrons_per_atom": 5.8, "centre_eV": -3.08, "lower_mark_eV": -4.9, "upper_mark_eV": -1.8}}, "shares_within_0.3_eV_of_the_valence_band_top_percent": {"Co 3d": 87, "F 2p": 13, "the rest": 1}, "shares_within_0.3_eV_of_the_conduction_band_bottom_percent": {"Co 3d": 95, "F 2p": 4, "the rest": 1}, "shares_of_the_highest_filled_state_percent": {"Co 3d": 97, "F 2p": 3}, "shares_of_the_lowest_empty_state_percent": {"Co 3d": 96, "F 2p": 3, "the rest": 1}, "other_spins_edge_below_the_valence_band_top_eV": 1.02, "other_spins_edge_above_the_conduction_band_bottom_eV": 1.55, "top_and_bottom_have_opposite_spins": false}, "ground_state": {"method": "r²SCAN+U", "program": "our DFT code", "energy_above_hull_meV_per_atom": 37, "magnetic_order": "ferromagnetic", "kind_of_order_is_decided_in_this_method": false}, "notes_on_the_results": {"notes": ["The remaining notes are on the crystal's structure and ground state.", "The magnetic order is undecided, since the lowest states are too close to rank with confidence.", "The electrons with a U may settle in several states, and this is the lowest that a search found in this cell."]}, "run_times": {"this_property": ["Our DFT code, r²SCAN+U single point with density of states (22 atoms, 243 k-points, 1,600-point k-mesh for the density of states, spin-polarised): 2.0 min on 16 vCPUs (Intel Xeon)."]}}